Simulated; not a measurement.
{"formula": "CaRh2IrC", "space_group": "P4/mmm", "property": "electric field gradients and quadrupole couplings", "method": {"name": "r²SCAN", "program": "dft", "known_error": "These runs use the DFT code's usual PAW data, as the ground state did."}, "notes": ["The gradients are for atoms at rest. Vzz is the tensor's principal value of largest size. A coupling is the size of eQVzz/h, for the isotope's tabulated quadrupole moment Q (Stone, IAEA, INDC(NDS)-0833, 2021).", "Spin–orbit coupling is left out, which can move the gradients at and beside Ir. In our tests it moved some heavy elements' by next to nothing, and Bi's in Bi₂Se₃ by over half.", "The gradients are those of the magnetic state, whose order, uneven filling of the orbitals or slight distortion can give a site a gradient or an asymmetry that the structure's symmetry forbids. Where it makes a site's atoms differ, the largest is given. An NQR line leaves out the hyperfine field of that order, which would split it."], "caution": "Some of these results are doubtful; see the notes after them.", "structure": {"cell": {"a": 4.185, "c": 4.061}, "sites": [["Ca", "1a", 0, 0, 0], ["Rh", "2e", 0, 0.5, 0.5], ["Ir", "1c", 0.5, 0.5, 0], ["C", "1d", 0.5, 0.5, 0.5]], "relaxed_in": "r²SCAN", "starting_structure": "a calculated one from the Alexandria database"}, "values": {"sites": {"Ca": {"Vzz_1e21_V_per_m2": 0.9, "asymmetry": 0.0, "isotope": "43Ca", "quadrupole_coupling_size_MHz": 0.886, "highest_NQR_line_MHz": 0.19}, "Rh": {"Vzz_1e21_V_per_m2": 0.43, "asymmetry": 0.13}, "Ir": {"Vzz_1e21_V_per_m2": -16.0, "asymmetry": 0.0, "Vzz_axis": "along c (towards a neighbouring C)", "isotope": "191Ir", "quadrupole_coupling_size_MHz": 315, "highest_NQR_line_MHz": 158}, "C": {"Vzz_1e21_V_per_m2": -1.01, "asymmetry": 0.0}}}, "ground_state": {"method": "r²SCAN", "program": "dft", "energy_above_hull_meV_per_atom": 84, "magnetic_order": "ferromagnetic", "kind_of_order_is_decided_in_this_method": false}, "notes_on_the_results": {"notes": ["By Löwdin's projections in the DFT code, Ir's d orbitals hold 7.92 electrons, and dxy + dx²−y² − (dxz + dyz)/2 − dz² is +0.66, with z along the axis of Vzz. These counts move charge from anions to cations, so they compare only between sites with like neighbours, and to about 0.03 electron. A positive imbalance makes Vzz more positive, but uneven p orbitals, which aren't counted, often outweigh it.", "The gradient at Ir is less sure than the known error says.", "At Ca, Rh and C, a coarser mesh of k-points may change the gradient by up to a quarter, or by 0.04 × 10²¹ V/m² where it is small.", "The remaining notes are on the crystal's structure and ground state.", "The magnetic order is undecided, since the lowest states are too close to rank with confidence. DFT often gives a metal weak moments that the real one lacks, so this one's may not be real."]}, "run_times": {"this_property": ["r²SCAN single point with electric field gradients (5 atoms, 5,488 k-points, spin-polarised): 4.2 min on 4 vCPUs (Intel Xeon).", "r²SCAN single point with electric field gradients on a coarser k-mesh as a check (5 atoms, 2,592 k-points, spin-polarised): 1.8 min on 4 vCPUs (Intel Xeon).", "r²SCAN single point (5 atoms, 1,152 k-points, spin-polarised): 37 s on 4 vCPUs (AMD EPYC).", "Together these used 27 vCPU-minutes."]}}